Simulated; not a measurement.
{"formula": "Ba(NH3)(BH4)2", "space_group": "Pnma", "property": "elastic stiffness", "method": {"name": "r²SCAN, from the stresses under strains of about 1% with the atoms relaxed, at 0 K", "program": "dft", "known_error": "In our tests of r²SCAN on semiconductors and insulators without moments, the bulk modulus was typically 6% from the measured one (167 crystals), and the shear modulus 4%, mostly too high (57)."}, "notes": ["The constants are the independent ones, in Voigt's notation, with x along a and y in the plane of a and b.", "The first three moduli are a polycrystal's, as Hill's means of Reuss's and Voigt's bounds, and they give the sound speeds and the Debye temperature. The hydrostatic bulk modulus is a single crystal's, in the limit of zero pressure. The minimum conductivity is Cahill's estimate of what vibrations alone would carry in the same solid fully disordered, at high temperature, and isn't the crystal's.", "An elastically stable crystal can still have unstable vibrations.", "The remaining notes are on the crystal's structure and ground state.", "The gap in r²SCAN is typically 20 to 30% too narrow, by our tests."], "caution": "The crystal's structure or ground state is in some doubt; see the notes after the results.", "values": {"bulk_modulus_GPa": 17.0, "shear_modulus_GPa": 9.3, "young_modulus_GPa": 23.7, "poisson_ratio": 0.27, "elastically_stable": true, "elastic_constants_GPa": {"C11": 24.1, "C12": 9.6, "C13": 8.3, "C22": 34.9, "C23": 14.7, "C33": 32.7, "C44": 9.2, "C55": 8.6, "C66": 9.7}, "density_g_per_cm3": 2.09, "hydrostatic_bulk_modulus_GPa": 16.5, "bulk_modulus_bounds_GPa": [16.5, 17.4], "shear_modulus_bounds_GPa": [9.3, 9.4], "universal_anisotropy_index": 0.15, "bulk_over_shear_modulus": 1.82, "young_moduli_along_x_y_z_GPa": [20.8, 26.7, 25.7], "linear_compressibilities_along_x_y_z_per_TPa": [30.4, 13.1, 17.0], "longitudinal_sound_speed_km_per_s": 3.75, "transverse_sound_speed_km_per_s": 2.12, "mean_sound_speed_km_per_s": 2.35, "debye_temperature_K": 328, "minimum_lattice_thermal_conductivity_W_per_m_K": 0.97}, "structure": {"cell": {"a": 12.733, "b": 5.007, "c": 9.178}, "sites": [["Ba", "4c", 0.1598, 0.25, 0.073], ["B", "4c", 0.228, 0.25, 0.3921], ["B", "4c", 0.4737, 0.25, 0.6603], ["N", "4c", 0.3813, 0.25, 0.0568], ["H", "4c", 0.1334, 0.25, 0.3718], ["H", "4c", 0.244, 0.25, 0.5233], ["H", "4c", 0.3921, 0.25, 0.7296], ["H", "4c", 0.4032, 0.25, 0.9504], ["H", "4c", 0.4503, 0.25, 0.5306], ["H", "8d", 0.0248, 0.0498, 0.8136], ["H", "8d", 0.0852, 0.5877, 0.6039], ["H", "8d", 0.2328, 0.5518, 0.835]], "relaxed_in": "r²SCAN", "starting_structure": "a measured one from the Crystallography Open Database"}, "ground_state": {"method": "r²SCAN", "program": "dft", "energy_above_hull_meV_per_atom": 0, "magnetic_order": "none"}, "notes_on_the_results": {"notes": ["The remaining notes are on the crystal's structure and ground state.", "Its volume ends 5% smaller than in the measured structure from which it began, which is beyond the usual error.", "The crystal's relaxation began in space group P2_12_12_1 with 60 atoms in the primitive cell, and ended within 0.03 Å of the higher symmetry of space group Pnma."]}, "run_times": {"this_property": ["r²SCAN relaxation in a fixed cell for the elastic constants, 7 runs (60 atoms, 36 k-points): from 19 s (1 step) to 63 s (7 steps) on 16 vCPUs (AMD EPYC), summing to 5.2 min."]}}